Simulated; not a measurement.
{"formula": "TaCoGa", "space_group": "P-6m2", "property": "optical response and colour of a metal", "method": {"name": "r²SCAN", "program": "dft", "known_error": "In our tests on 21 metals, its reflectance near 633 nm missed the measured one by 4 percentage points in the median, but by 19 to 28 in copper, TiN and AuAl₂, and in an earlier test by 38 in VN."}, "notes": ["The spectrum is that of independent particles, without local fields or spin–orbit coupling. The free electrons' damping isn't calculated, but taken as 0.1 eV. The transitions between bands are smeared by 0.1 eV, and their lifetimes, which would smooth peaks and dips, are left out.", "A reflectance is a flat surface's at normal incidence, and the colour is that of its mirror reflection in daylight. They and ε are means over polarisations. The film is free-standing and has that mean ε, and the sunlight is AM1.5G. The sphere is far smaller than the wavelength, and a value for a range is a mean over photon energy.", "These are the figures of the magnetic order that is given, and can change much with that order. The plasma energy and colour can be far off if the moments are false.", "The lowest plasmon is taken as the first energy at which ε₁ rises through zero with an ε₂ under 2, or under 5 if that zero is sharp. The strongest peak of energy loss can lie far higher. Over 8 eV ε₁ often grazes zero, so the plasmon can be many eV wide, and another zero could have counted. Its energy hasn't been tested against measurement.", "The remaining notes are on the crystal's structure and ground state.", "r²SCAN puts the magnetic metals Cr, Fe and Co too low in energy beside many of their compounds, so one that has been made can seem unstable, most of all where that element is among its competing phases.", "r²SCAN can give a metal moments that are too large, or that the real one lacks, and can choose the wrong order."], "caution": "The crystal's structure or ground state is in some doubt; see the notes after the results.", "values": {"unscreened_plasma_energy_of_free_electrons_eV": 4.55, "least_unscreened_plasma_energy_over_polarisations_eV": 3.68, "polarisation_of_plasmon_and_onset": "along c", "lowest_plasmon_eV": 19.55, "interband_onset_eV": null, "reflectance_percent": {"450 nm": 55, "550 nm": 52, "633 nm": 52, "650 nm": 51}, "permittivity_at_633_nm": {"ε1": 12, "ε2": 24}, "interband_ε2": {"0.5 eV": 22, "0.75 eV": 15, "1 eV": 17, "1.25 eV": 20, "1.5 eV": 20, "2 eV": 24, "3 eV": 19, "5 eV": 12}, "colour_CIELAB": {"L*": 78, "a*": 1, "b*": -2, "C*": 2}, "sunlight_absorbed_by_an_opaque_piece_percent": 46, "daylight_through_a_10_nm_film_percent": 19, "width_of_hyperbolic_range_eV": 0.0, "absorption_of_a_small_sphere_in_water_um2_per_um3": {"400 to 700 nm": 10, "700 to 1350 nm": 4.7}, "mean_interband_ε2_from_800_to_2500_nm": 18}, "structure": {"cell": {"a": 4.15, "c": 2.819}, "sites": [["Ta", "1a", 0, 0, 0], ["Co", "1d", "1/3", "2/3", 0.5], ["Ga", "1f", "2/3", "1/3", 0.5]], "relaxed_in": "r²SCAN", "starting_structure": "a calculated one from the Alexandria database"}, "ground_state": {"method": "r²SCAN", "program": "dft", "energy_above_hull_meV_per_atom": 154, "magnetic_order": "antiferromagnetic"}, "notes_on_the_results": {"notes": ["The free electrons' plasma energy is 4.55 eV (3.9 across c and 5.7 along c). The plasmon is given for light polarised along c, where the crystal conducts best. That polarisation's ε₁ first rises through zero at 1.36 eV, but with an ε₂ of 18 that is too damped to count as a plasmon. The lowest zero that is sharp, or has little loss, is the plasmon at 19.55 eV. By axis, the lowest plasmons are: 7.23 eV (a zero at 0.79 eV is too damped) across c and none under 8 eV (a zero at 1.36 eV is too damped) along c.", "Up to 8 eV, the mean ε₂ of the transitions between bands has a local peak of 24 at 2.5 eV. For light polarised along c, the ε₂ of the transitions between bands is already over 1 at 0.3 eV, the lowest energy that is looked at, so no onset is given. A clear window, in which it stays under 1 just above the plasmon, is looked for only where the plasmon lies under 5 eV.", "At 633 nm, depending on the polarisation, it reflects 50% across c and 56% along c, a contrast of 6 points.", "The absorption of a small sphere of it in water has no strong, clear peak between 0.5 and 5 eV, but rises to 42 μm² per μm³ by 5 eV. The sphere's plasmon needs ε₁ near −3.5 and a small ε₂.", "From 2.73 eV to 3.93 eV, ε₁ is negative for one polarisation and positive for another, and that is the widest of several such stretches. But to count as hyperbolic it has to be larger in size than ε₂ in both, and no such range is 0.05 eV wide. Within that stretch it comes nearest at 3.05 eV, where ε is 1.5 + 20i across c and −2.1 + 18i along c.", "The remaining notes are on the crystal's structure and ground state.", "Another structure of this formula, one from Alexandria in space group P-62m, lies 100 meV per atom below the crystal."]}, "run_times": {"this_property": ["r²SCAN single point with independent-particle optics (6 atoms, 3,072 k-points, 91 bands, k·p interpolation between the k-points, spin-polarised): 75 s on 16 vCPUs (AMD EPYC)."]}}